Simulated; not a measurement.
{"formula": "Y3ZnGe3", "space_group": "C2/m", "property": "magnetic ground state among collinear orders", "method": {"name": "r²SCAN", "program": "dft", "known_error": "On metals with no moment on V to Ni or in an f shell in our tests, it told rightly whether a magnet has a net moment or is an antiferromagnet in 4 of 7, gave moments to 7 of 18 that have no magnetic order, and made weak magnets' moments several times too large. Its competing phases and elements may have used any of our builds. Put on one zero, their energies agreed within 0.13 meV per atom in nine of ten, but about one magnetic run in fifty ended in another state."}, "notes": ["The moments are spins alone, and a site's is that within a sphere whose radius is about 0.4 of its atom's shortest bond.", "A label such as Y1 counts that element's sites, in the structure's order."], "caution": "Some of these results are doubtful; see the notes after them.", "values": {"magnetic_order": "ferromagnetic", "kind_of_order_is_decided_in_this_method": true, "net_moment_μB_per_formula_unit": 0.37, "magnetisation_T": 0.029, "site_moments_μB": {"Y1": 0.11, "Y2": -0.03, "Y3": 0.07}, "spin_polarisation_at_fermi_level_percent": -2, "list_of_orders": [{"order": "parallel spins", "energy_meV_per_magnetic_atom": 0}, {"order": "no moments", "energy_meV_per_magnetic_atom": 12.1}]}, "structure": {"cell": {"a": 10.828, "b": 4.234, "c": 13.886, "beta": 109.21}, "sites": [["Y", "4i", 0.021, 0, 0.3786], ["Y", "4i", 0.1034, 0, 0.9223], ["Y", "4i", 0.2398, 0, 0.2259], ["Zn", "4i", 0.2712, 0, 0.6087], ["Ge", "4i", 0.3593, 0, 0.4513], ["Ge", "4i", 0.3804, 0, 0.9236], ["Ge", "4i", 0.4783, 0, 0.7724]], "relaxed_in": "r²SCAN", "starting_structure": "a calculated one from the Alexandria database"}, "ground_state": {"method": "r²SCAN", "program": "dft", "energy_above_hull_meV_per_atom": 52}, "notes_on_the_results": {"notes": ["By their coarse meshes of k-points, the list's energies can be several meV off.", "The polarisation is averaged over about 0.1 eV, and is negative since it favours the minority spin.", "DFT often gives a metal weak moments that the real one lacks, so this one's may not be real.", "This is the lowest state found from seven collinear starts. The list's distances and energies, per magnetic atom, are from rougher runs with fewer k-points, on the structure relaxed from parallel spins. With the two compared states relaxed and with the full k-points, the best other state lies 10.9 meV per magnetic atom higher. The atoms that count as magnetic here are 2/3 of the Y."]}}